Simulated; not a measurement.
{"formula": "Sr9Cu2Zn4O14", "space_group": "C2/m", "property": "surface energy and band edges", "of": {"face": "(0 0 1)", "termination": "Zn, with O at 0.36 Å beneath it as cut"}, "method": {"name": "r²SCAN on a slab, with HSE06 for the band edges that are marked so", "program": "dft", "known_error": "In our tests on ten faces, ionisation energies were on average 0.4 eV off in HSE06 and 0.8 in r²SCAN, and up to 1.1 and 1.7 too low (MgO), and seven faces' affinities 0.3 and 0.4 eV off on average, and up to 0.9 and 1.2; the surface energy is untested."}, "notes": ["The cut breaks 10.0 Sr–O (2.64 Å) and 5.0 Zn–O (1.94 Å) bonds per nm², for the two new faces together.", "The slab is bare and stoichiometric. A learned potential (PET-OMat) chose its cut and starting positions, from which r²SCAN relaxed it, with its middle held. A reconstruction may have been missed.", "The remaining notes are on the crystal's structure and ground state.", "r²SCAN binds monovalent Cu in oxides too weakly against divalent Cu and the metal, by about 0.1 eV for each Cu atom in our test against measurement. So it makes Cu₂O unstable against CuO and Cu, though the real one is stable.", "r²SCAN puts Cu's and Ag's filled d levels too high, so such a compound's gap is typically 0.8 to 1.5 eV too narrow, and can close."], "structure": {"cell": {"a": 22.109, "b": 3.614, "c": 11.298, "beta": 98.62}, "sites": [["Sr", "2a", 0, 0, 0], ["Sr", "4i", 0.0096, 0, 0.3087], ["Sr", "4i", 0.1866, 0, 0.3977], ["Sr", "4i", 0.1862, 0, 0.7251], ["Sr", "4i", 0.1934, 0, 0.0703], ["Cu", "4i", 0.3933, 0, 0.1238], ["Zn", "4i", 0.3899, 0, 0.7972], ["Zn", "4i", 0.3975, 0, 0.4616], ["O", "4i", 0.0811, 0, 0.5906], ["O", "4i", 0.0936, 0, 0.1437], ["O", "4i", 0.2974, 0, 0.7689], ["O", "4i", 0.3033, 0, 0.4297], ["O", "4i", 0.3095, 0, 0.0986], ["O", "4i", 0.4114, 0, 0.6355], ["O", "4i", 0.4748, 0, 0.1497]], "relaxed_in": "r²SCAN", "starting_structure": "a measured one from the Crystallography Open Database", "slab": {"atoms": 58, "thickness_A": 22.3, "surface_cell": {"a": 3.61, "b": 11.2, "gamma": 99.3}}}, "values": {"surface_energy_J_per_m2": 0.92, "ionisation_energy_eV": 4.35, "electron_affinity_eV": 2.01, "ionisation_energy_hse06_eV": 5.24, "electron_affinity_hse06_eV": 1.61, "gap_at_face_eV": 2.34, "tensile_surface_stress_averaged_over_directions_N_per_m": 1.3, "outer_atoms_move_out_from_slab_middle_A": {"Zn": -0.12}}, "ground_state": {"method": "r²SCAN", "program": "dft", "energy_above_hull_meV_per_atom": 2, "magnetic_order": "none"}, "run_times": {"this_property": ["The learned potential PET-OMat, first guess at the structure, which DFT may not use (29 atoms): 8 s on 4 vCPUs (Intel Xeon).", "The learned potential PET-OMat, screening and relaxations of candidate slabs, 4 runs: from 96 s (at most 128 atoms, 1 face) to 7.0 min (at most 128 atoms, 14 faces) on 16 vCPUs, summing to 13 min.", "r²SCAN relaxation in a fixed cell (29 atoms, 10 k-points, cell with vacuum, 5 steps): 71 s on 4 vCPUs (Intel Xeon Platinum 8259CL).", "r²SCAN single point, 3 runs (29 atoms): from 33 s (36 k-points) to 34 s (12 k-points, cell with vacuum) on 4 vCPUs (AMD EPYC), summing to 1.7 min.", "r²SCAN relaxation in a fixed cell, 7 runs (cell with vacuum): from 17 s (29 atoms, 10 k-points, 5 steps) to 4.0 min (174 atoms, 6 k-points, 7 steps) on 16 vCPUs (AMD EPYC), summing to 9.6 min.", "r²SCAN single point, 10 runs: from 17 s (29 atoms, 64 k-points) to 94 s (174 atoms, 6 k-points, cell with vacuum) on 16 vCPUs, summing to 7.4 min.", "r²SCAN single point, 3 runs (29 atoms, cell with vacuum): from 23 s (8 k-points) to 41 s (12 k-points) on 4 vCPUs (AMD EPYC), summing to 94 s.", "r²SCAN single point with band energies, 5 runs: from 12 s (29 atoms, 40 k-points, bands at 1 k-point) to 6.4 min (174 atoms, 6 k-points, bands at 17 k-points, cell with vacuum) on 16 vCPUs (AMD EPYC), summing to 12 min.", "r²SCAN single point with band energies (29 atoms, 20 k-points, bands at 1 k-point): 18 s on 4 vCPUs (AMD EPYC).", "HSE06 single point with band energies (29 atoms, 40 k-points, bands at 2 k-points): 33 s on 32 vCPUs (AMD EPYC).", "HSE06 single point, 4 runs (cell with vacuum): from 48 s (29 atoms, 8 k-points) to 3.4 min (58 atoms, 10 k-points) on 16 vCPUs (AMD EPYC), summing to 7.6 min.", "Together these used 14 vCPU-hours.", "These runs were for 4 cuts of its faces together."]}}